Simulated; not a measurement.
{"series": "Gases splitting across S–S in amorphous GeS₂", "what_changes": "the gas", "about": "These values are gathered from the members' own records, and the series may have further members that aren't given here. A pair of members is compared in the methods that have both. The methods disagree on it if two put it in opposite orders, each by more than any stated margin, and it's otherwise too close to tell if one is within that margin. Signs are counted likewise. A percentage is null where the mean size is within the margin. Agreement between methods doesn't show that they're right.", "quantities": [{"quantity": "the lowest top over the free gas, in eV", "methods_and_checks": ["Plane-wave PAW DFT in VASP 6.6.1, at Γ, in periodic amorphous cells with no surface, which a learned potential quenched or annealed and DFT relaxed. The learned potential PET-MAD searched the bonds, and r²SCAN+rVV10 repeated a few. The other methods are single points at its structures. A molecule H–Y splits across a bond M–X, to give M–Y and X–H. It reacts, with no second one to help it, and energies have no zero-point term. A top is a path's highest saddle, and its barrier counts from the lowest minimum found before it, inside the film. A lowest value is among the few bonds that DFT repeated, and a typical one is a mean over about three near the potential's median. Energies over the free gas include the strain of making room in a cell of fixed volume, which a surface would spare, and which can outweigh the bonds' own energies in a dense film or for a large molecule. At a metal, Y usually ends among several cations, of which M is only one and needn't be the nearest, so a film's different bonds can give much the same products. In a silicate X may have no second Si, so that the reaction there cuts no bridge between two Si. These reactions missed our thin check against measurements: the lowest energies of reaction were about 1.1 eV (530%) too low, the measured ones lay between our lowest and typical ones, and one of three orders was wrong. In small molecules all four functionals put such tops about 0.2 eV (15%) under CCSD(T)'s, so their agreement doesn't bound the error. A typical value is also unsure by about 0.2 eV (11 to 27%), from the choice of bonds. In films with a metal, a harder search moved values by up to 0.4 eV (about half their size), and a large molecule's typical ones by far more."], "members": [{"member": "H₂", "r²SCAN+rVV10": 2.01, "r²SCAN": 2.07, "rev-vdW-DF2": 1.9, "PBE0-D3(BJ)": 2.09}, {"member": "NH₃", "r²SCAN+rVV10": 0.43, "r²SCAN": 0.67, "rev-vdW-DF2": 0.51, "PBE0-D3(BJ)": 0.46}, {"member": "H₂O", "r²SCAN+rVV10": 1.65, "r²SCAN": 1.85, "rev-vdW-DF2": 1.55, "PBE0-D3(BJ)": 1.87}, {"member": "CH₃OH", "note": "None is given, as at a bond that DFT didn't try or didn't finish the potential puts the path 0.7 eV or more under DFT's lowest."}, {"member": "HF", "note": "None is given, as at a bond that DFT didn't try or didn't finish the potential puts the path 0.9 eV or more under DFT's lowest."}, {"member": "HCl", "note": "Of the 6 bonds studied, the molecule splits at another bond first at 1. The path's stretches weren't all joined by saddles' own descents, so it may have a further hump.", "r²SCAN+rVV10": 1.07, "r²SCAN": 1.34, "rev-vdW-DF2": 0.93, "PBE0-D3(BJ)": 1.23}, {"member": "HBr", "r²SCAN+rVV10": 0.59, "r²SCAN": 0.9, "rev-vdW-DF2": 0.46, "PBE0-D3(BJ)": 0.75}], "agreement": {"margin": 0.1, "all methods": {"on_each_member's_sign": {"agree": 5, "disagree": 0}, "on_each_pair's_order": {"agree": 9, "disagree": 0, "too_close_to_tell": 1}}, "r²SCAN against r²SCAN+rVV10": {"on_each_member's_sign": {"agree": 5, "disagree": 0}, "on_each_pair's_order": {"agree": 10, "disagree": 0}, "mean_difference": 0.216, "mean_absolute_difference_as_percent_of_the_mean_size": 18.8, "mean_absolute_difference_in_changes_between_members_as_percent_of_their_mean_size": 13.5}, "rev-vdW-DF2 against r²SCAN+rVV10": {"on_each_member's_sign": {"agree": 5, "disagree": 0}, "on_each_pair's_order": {"agree": 9, "disagree": 0, "too_close_to_tell": 1}, "mean_difference": -0.08, "mean_absolute_difference_as_percent_of_the_mean_size": 9.7, "mean_absolute_difference_in_changes_between_members_as_percent_of_their_mean_size": 11.1}, "PBE0-D3(BJ) against r²SCAN+rVV10": {"on_each_member's_sign": {"agree": 5, "disagree": 0}, "on_each_pair's_order": {"agree": 10, "disagree": 0}, "mean_difference": 0.13, "mean_absolute_difference_as_percent_of_the_mean_size": 11.3, "mean_absolute_difference_in_changes_between_members_as_percent_of_their_mean_size": 10.9}}}, {"quantity": "the barrier at the bond with the lowest top, in eV", "methods_and_checks": ["Plane-wave PAW DFT in VASP 6.6.1, at Γ, in periodic amorphous cells with no surface, which a learned potential quenched or annealed and DFT relaxed. The learned potential PET-MAD searched the bonds, and r²SCAN+rVV10 repeated a few. The other methods are single points at its structures. A molecule H–Y splits across a bond M–X, to give M–Y and X–H. It reacts, with no second one to help it, and energies have no zero-point term. A top is a path's highest saddle, and its barrier counts from the lowest minimum found before it, inside the film. A lowest value is among the few bonds that DFT repeated, and a typical one is a mean over about three near the potential's median. Energies over the free gas include the strain of making room in a cell of fixed volume, which a surface would spare, and which can outweigh the bonds' own energies in a dense film or for a large molecule. At a metal, Y usually ends among several cations, of which M is only one and needn't be the nearest, so a film's different bonds can give much the same products. In a silicate X may have no second Si, so that the reaction there cuts no bridge between two Si. These reactions missed our thin check against measurements: the lowest energies of reaction were about 1.1 eV (530%) too low, the measured ones lay between our lowest and typical ones, and one of three orders was wrong. In small molecules all four functionals put such tops about 0.2 eV (15%) under CCSD(T)'s, so their agreement doesn't bound the error. A typical value is also unsure by about 0.2 eV (11 to 27%), from the choice of bonds. In films with a metal, a harder search moved values by up to 0.4 eV (about half their size), and a large molecule's typical ones by far more."], "members": [{"member": "H₂", "r²SCAN+rVV10": 2.11, "r²SCAN": 2.08, "rev-vdW-DF2": 1.99, "PBE0-D3(BJ)": 2.24}, {"member": "NH₃", "r²SCAN+rVV10": 2.01, "r²SCAN": 2.01, "rev-vdW-DF2": 1.9, "PBE0-D3(BJ)": 2.09}, {"member": "H₂O", "r²SCAN+rVV10": 2.11, "r²SCAN": 2.15, "rev-vdW-DF2": 1.99, "PBE0-D3(BJ)": 2.28}, {"member": "CH₃OH", "note": "None is given, as at a bond that DFT didn't try or didn't finish the potential puts the path 0.7 eV or more under DFT's lowest."}, {"member": "HF", "note": "None is given, as at a bond that DFT didn't try or didn't finish the potential puts the path 0.9 eV or more under DFT's lowest."}, {"member": "HCl", "note": "Of the 6 bonds studied, the molecule splits at another bond first at 1. The path's stretches weren't all joined by saddles' own descents, so it may have a further hump.", "r²SCAN+rVV10": 1.39, "r²SCAN": 1.43, "rev-vdW-DF2": 1.28, "PBE0-D3(BJ)": 1.56}, {"member": "HBr", "r²SCAN+rVV10": 1.05, "r²SCAN": 1.06, "rev-vdW-DF2": 0.94, "PBE0-D3(BJ)": 1.26}], "agreement": {"margin": 0.1, "all methods": {"on_each_member's_sign": {"agree": 5, "disagree": 0}, "on_each_pair's_order": {"agree": 7, "disagree": 0, "too_close_to_tell": 3}}, "r²SCAN against r²SCAN+rVV10": {"on_each_member's_sign": {"agree": 5, "disagree": 0}, "on_each_pair's_order": {"agree": 7, "disagree": 0, "too_close_to_tell": 3}, "mean_difference": 0.012, "mean_absolute_difference_as_percent_of_the_mean_size": 1.4, "mean_absolute_difference_in_changes_between_members_as_percent_of_their_mean_size": 6.3}, "rev-vdW-DF2 against r²SCAN+rVV10": {"on_each_member's_sign": {"agree": 5, "disagree": 0}, "on_each_pair's_order": {"agree": 7, "disagree": 0, "too_close_to_tell": 3}, "mean_difference": -0.114, "mean_absolute_difference_as_percent_of_the_mean_size": 6.6, "mean_absolute_difference_in_changes_between_members_as_percent_of_their_mean_size": 1.1}, "PBE0-D3(BJ) against r²SCAN+rVV10": {"on_each_member's_sign": {"agree": 5, "disagree": 0}, "on_each_pair's_order": {"agree": 7, "disagree": 0, "too_close_to_tell": 3}, "mean_difference": 0.152, "mean_absolute_difference_as_percent_of_the_mean_size": 8.8, "mean_absolute_difference_in_changes_between_members_as_percent_of_their_mean_size": 10.6}}}, {"quantity": "the lowest energy of reaction, in eV", "methods_and_checks": ["Plane-wave PAW DFT in VASP 6.6.1, at Γ, in periodic amorphous cells with no surface, which a learned potential quenched or annealed and DFT relaxed. The learned potential PET-MAD searched the bonds, and r²SCAN+rVV10 repeated a few. The other methods are single points at its structures. A molecule H–Y splits across a bond M–X, to give M–Y and X–H. It reacts, with no second one to help it, and energies have no zero-point term. A top is a path's highest saddle, and its barrier counts from the lowest minimum found before it, inside the film. A lowest value is among the few bonds that DFT repeated, and a typical one is a mean over about three near the potential's median. Energies over the free gas include the strain of making room in a cell of fixed volume, which a surface would spare, and which can outweigh the bonds' own energies in a dense film or for a large molecule. At a metal, Y usually ends among several cations, of which M is only one and needn't be the nearest, so a film's different bonds can give much the same products. In a silicate X may have no second Si, so that the reaction there cuts no bridge between two Si. These reactions missed our thin check against measurements: the lowest energies of reaction were about 1.1 eV (530%) too low, the measured ones lay between our lowest and typical ones, and one of three orders was wrong. In small molecules all four functionals put such tops about 0.2 eV (15%) under CCSD(T)'s, so their agreement doesn't bound the error. A typical value is also unsure by about 0.2 eV (11 to 27%), from the choice of bonds. In films with a metal, a harder search moved values by up to 0.4 eV (about half their size), and a large molecule's typical ones by far more."], "members": [{"member": "H₂", "r²SCAN+rVV10": -1.18, "r²SCAN": -1.12, "rev-vdW-DF2": -0.93, "PBE0-D3(BJ)": -1.3}, {"member": "NH₃", "r²SCAN+rVV10": -0.44, "r²SCAN": -0.22, "rev-vdW-DF2": -0.31, "PBE0-D3(BJ)": -0.48}, {"member": "H₂O", "r²SCAN+rVV10": 0.16, "r²SCAN": 0.3, "rev-vdW-DF2": 0.25, "PBE0-D3(BJ)": 0.18}, {"member": "CH₃OH", "r²SCAN+rVV10": -0.1, "r²SCAN": 0.21, "rev-vdW-DF2": -0.03, "PBE0-D3(BJ)": -0.08}, {"member": "HF", "r²SCAN+rVV10": 0.5, "r²SCAN": 0.6, "rev-vdW-DF2": 0.56, "PBE0-D3(BJ)": 0.56}, {"member": "HCl", "r²SCAN+rVV10": -0.28, "r²SCAN": -0.08, "rev-vdW-DF2": -0.24, "PBE0-D3(BJ)": -0.34}, {"member": "HBr", "r²SCAN+rVV10": -0.63, "r²SCAN": -0.38, "rev-vdW-DF2": -0.61, "PBE0-D3(BJ)": -0.72}], "agreement": {"margin": 0.1, "all methods": {"on_each_member's_sign": {"agree": 5, "disagree": 0, "too_close_to_tell": 2}, "on_each_pair's_order": {"agree": 19, "disagree": 0, "too_close_to_tell": 2}}, "r²SCAN against r²SCAN+rVV10": {"on_each_member's_sign": {"agree": 5, "disagree": 0, "too_close_to_tell": 2}, "on_each_pair's_order": {"agree": 20, "disagree": 0, "too_close_to_tell": 1}, "mean_difference": 0.183, "mean_absolute_difference_as_percent_of_the_mean_size": 38.9, "mean_absolute_difference_in_changes_between_members_as_percent_of_their_mean_size": 16.2}, "rev-vdW-DF2 against r²SCAN+rVV10": {"on_each_member's_sign": {"agree": 6, "disagree": 0, "too_close_to_tell": 1}, "on_each_pair's_order": {"agree": 20, "disagree": 0, "too_close_to_tell": 1}, "mean_difference": 0.0943, "mean_absolute_difference_as_percent_of_the_mean_size": 20.1, "mean_absolute_difference_in_changes_between_members_as_percent_of_their_mean_size": 12.9}, "PBE0-D3(BJ) against r²SCAN+rVV10": {"on_each_member's_sign": {"agree": 6, "disagree": 0, "too_close_to_tell": 1}, "on_each_pair's_order": {"agree": 21, "disagree": 0}, "mean_difference": -0.03, "mean_absolute_difference_as_percent_of_the_mean_size": 12.5, "mean_absolute_difference_in_changes_between_members_as_percent_of_their_mean_size": 12.1}}}, {"quantity": "a typical top over the free gas, in eV", "methods_and_checks": ["Plane-wave PAW DFT in VASP 6.6.1, at Γ, in periodic amorphous cells with no surface, which a learned potential quenched or annealed and DFT relaxed. The learned potential PET-MAD searched the bonds, and r²SCAN+rVV10 repeated a few. The other methods are single points at its structures. A molecule H–Y splits across a bond M–X, to give M–Y and X–H. It reacts, with no second one to help it, and energies have no zero-point term. A top is a path's highest saddle, and its barrier counts from the lowest minimum found before it, inside the film. A lowest value is among the few bonds that DFT repeated, and a typical one is a mean over about three near the potential's median. Energies over the free gas include the strain of making room in a cell of fixed volume, which a surface would spare, and which can outweigh the bonds' own energies in a dense film or for a large molecule. At a metal, Y usually ends among several cations, of which M is only one and needn't be the nearest, so a film's different bonds can give much the same products. In a silicate X may have no second Si, so that the reaction there cuts no bridge between two Si. These reactions missed our thin check against measurements: the lowest energies of reaction were about 1.1 eV (530%) too low, the measured ones lay between our lowest and typical ones, and one of three orders was wrong. In small molecules all four functionals put such tops about 0.2 eV (15%) under CCSD(T)'s, so their agreement doesn't bound the error. A typical value is also unsure by about 0.2 eV (11 to 27%), from the choice of bonds. In films with a metal, a harder search moved values by up to 0.4 eV (about half their size), and a large molecule's typical ones by far more."], "members": [{"member": "H₂", "note": "It's over 2 bonds. The potential found a path of this reaction's own at only 6 of 26 random bonds. A doubt at one of them: With the gas taken from the path's start, the film relaxes to a form 0.17 eV over its first, so energies over the bare film may be too high by as much, and the barrier off by as much.", "r²SCAN+rVV10": 2.06, "r²SCAN": 2.14, "rev-vdW-DF2": 1.93, "PBE0-D3(BJ)": 2.16}, {"member": "NH₃", "note": "It's over 3 bonds. The potential found a path of this reaction's own at only 15 of 26 random bonds. A doubt at one of them: With the gas taken from the path's start, the film relaxes to a form 0.18 eV over its first, so energies over the bare film may be too high by as much, and the barrier off by as much.", "r²SCAN+rVV10": 1.8, "r²SCAN": 2.06, "rev-vdW-DF2": 1.67, "PBE0-D3(BJ)": 1.85}, {"member": "H₂O", "note": "It's over 3 bonds. The potential found a path of this reaction's own at only 17 of 26 random bonds.", "r²SCAN+rVV10": 2.48, "r²SCAN": 2.68, "rev-vdW-DF2": 2.23, "PBE0-D3(BJ)": 2.79}, {"member": "CH₃OH", "note": "It's over 3 bonds.", "r²SCAN+rVV10": 2.5, "r²SCAN": 2.87, "rev-vdW-DF2": 2.26, "PBE0-D3(BJ)": 2.8}, {"member": "HF", "note": "It's over 3 bonds. The potential found a path of this reaction's own at only 7 of 26 random bonds. A doubt at one of them: The path's stretches weren't all joined by saddles' own descents, so it may have a further hump. A doubt at one of them: The path's stretches weren't all joined by saddles' own descents, so it may have a further hump.", "r²SCAN+rVV10": 2.21, "r²SCAN": 2.36, "rev-vdW-DF2": 1.99, "PBE0-D3(BJ)": 2.56}, {"member": "HCl", "note": "It's over 2 bonds. The potential found a path of this reaction's own at only 7 of 26 random bonds. Of the 3 typical bonds studied, the molecule splits at another bond first at 1.", "r²SCAN+rVV10": 1.49, "r²SCAN": 1.71, "rev-vdW-DF2": 1.31, "PBE0-D3(BJ)": 1.65}, {"member": "HBr", "note": "It's over 3 bonds. The potential found a path of this reaction's own at only 14 of 26 random bonds. A doubt at one of them: The path's stretches weren't all joined by saddles' own descents, so it may have a further hump.", "r²SCAN+rVV10": 1.25, "r²SCAN": 1.53, "rev-vdW-DF2": 1.0, "PBE0-D3(BJ)": 1.39}], "agreement": {"margin": 0.1, "all methods": {"on_each_member's_sign": {"agree": 7, "disagree": 0}, "on_each_pair's_order": {"agree": 18, "disagree": 0, "too_close_to_tell": 3}}, "r²SCAN against r²SCAN+rVV10": {"on_each_member's_sign": {"agree": 7, "disagree": 0}, "on_each_pair's_order": {"agree": 19, "disagree": 0, "too_close_to_tell": 2}, "mean_difference": 0.223, "mean_absolute_difference_as_percent_of_the_mean_size": 11.3, "mean_absolute_difference_in_changes_between_members_as_percent_of_their_mean_size": 19.4}, "rev-vdW-DF2 against r²SCAN+rVV10": {"on_each_member's_sign": {"agree": 7, "disagree": 0}, "on_each_pair's_order": {"agree": 19, "disagree": 0, "too_close_to_tell": 2}, "mean_difference": -0.2, "mean_absolute_difference_as_percent_of_the_mean_size": 10.2, "mean_absolute_difference_in_changes_between_members_as_percent_of_their_mean_size": 10.7}, "PBE0-D3(BJ) against r²SCAN+rVV10": {"on_each_member's_sign": {"agree": 7, "disagree": 0}, "on_each_pair's_order": {"agree": 20, "disagree": 0, "too_close_to_tell": 1}, "mean_difference": 0.201, "mean_absolute_difference_as_percent_of_the_mean_size": 10.2, "mean_absolute_difference_in_changes_between_members_as_percent_of_their_mean_size": 24.1}}}, {"quantity": "a typical barrier, in eV", "methods_and_checks": ["Plane-wave PAW DFT in VASP 6.6.1, at Γ, in periodic amorphous cells with no surface, which a learned potential quenched or annealed and DFT relaxed. The learned potential PET-MAD searched the bonds, and r²SCAN+rVV10 repeated a few. The other methods are single points at its structures. A molecule H–Y splits across a bond M–X, to give M–Y and X–H. It reacts, with no second one to help it, and energies have no zero-point term. A top is a path's highest saddle, and its barrier counts from the lowest minimum found before it, inside the film. A lowest value is among the few bonds that DFT repeated, and a typical one is a mean over about three near the potential's median. Energies over the free gas include the strain of making room in a cell of fixed volume, which a surface would spare, and which can outweigh the bonds' own energies in a dense film or for a large molecule. At a metal, Y usually ends among several cations, of which M is only one and needn't be the nearest, so a film's different bonds can give much the same products. In a silicate X may have no second Si, so that the reaction there cuts no bridge between two Si. These reactions missed our thin check against measurements: the lowest energies of reaction were about 1.1 eV (530%) too low, the measured ones lay between our lowest and typical ones, and one of three orders was wrong. In small molecules all four functionals put such tops about 0.2 eV (15%) under CCSD(T)'s, so their agreement doesn't bound the error. A typical value is also unsure by about 0.2 eV (11 to 27%), from the choice of bonds. In films with a metal, a harder search moved values by up to 0.4 eV (about half their size), and a large molecule's typical ones by far more."], "members": [{"member": "H₂", "note": "It's over 2 bonds. The potential found a path of this reaction's own at only 6 of 26 random bonds. A doubt at one of them: With the gas taken from the path's start, the film relaxes to a form 0.17 eV over its first, so energies over the bare film may be too high by as much, and the barrier off by as much.", "r²SCAN+rVV10": 2.03, "r²SCAN": 2.02, "rev-vdW-DF2": 1.91, "PBE0-D3(BJ)": 2.16}, {"member": "NH₃", "note": "It's over 3 bonds. The potential found a path of this reaction's own at only 15 of 26 random bonds. A doubt at one of them: With the gas taken from the path's start, the film relaxes to a form 0.18 eV over its first, so energies over the bare film may be too high by as much, and the barrier off by as much.", "r²SCAN+rVV10": 2.19, "r²SCAN": 2.21, "rev-vdW-DF2": 2.06, "PBE0-D3(BJ)": 2.18}, {"member": "H₂O", "note": "It's over 3 bonds. The potential found a path of this reaction's own at only 17 of 26 random bonds.", "r²SCAN+rVV10": 2.84, "r²SCAN": 2.86, "rev-vdW-DF2": 2.54, "PBE0-D3(BJ)": 3.09}, {"member": "CH₃OH", "note": "It's over 3 bonds.", "r²SCAN+rVV10": 2.91, "r²SCAN": 2.91, "rev-vdW-DF2": 2.6, "PBE0-D3(BJ)": 3.17}, {"member": "HF", "note": "It's over 3 bonds. The potential found a path of this reaction's own at only 7 of 26 random bonds. A doubt at one of them: The path's stretches weren't all joined by saddles' own descents, so it may have a further hump. A doubt at one of them: The path's stretches weren't all joined by saddles' own descents, so it may have a further hump.", "r²SCAN+rVV10": 2.58, "r²SCAN": 2.6, "rev-vdW-DF2": 2.32, "PBE0-D3(BJ)": 2.86}, {"member": "HCl", "note": "It's over 2 bonds. The potential found a path of this reaction's own at only 7 of 26 random bonds. Of the 3 typical bonds studied, the molecule splits at another bond first at 1.", "r²SCAN+rVV10": 1.72, "r²SCAN": 1.72, "rev-vdW-DF2": 1.54, "PBE0-D3(BJ)": 1.94}, {"member": "HBr", "note": "It's over 3 bonds. The potential found a path of this reaction's own at only 14 of 26 random bonds. A doubt at one of them: The path's stretches weren't all joined by saddles' own descents, so it may have a further hump.", "r²SCAN+rVV10": 1.58, "r²SCAN": 1.59, "rev-vdW-DF2": 1.35, "PBE0-D3(BJ)": 1.78}], "agreement": {"margin": 0.1, "all methods": {"on_each_member's_sign": {"agree": 7, "disagree": 0}, "on_each_pair's_order": {"agree": 19, "disagree": 0, "too_close_to_tell": 2}}, "r²SCAN against r²SCAN+rVV10": {"on_each_member's_sign": {"agree": 7, "disagree": 0}, "on_each_pair's_order": {"agree": 20, "disagree": 0, "too_close_to_tell": 1}, "mean_difference": 0.00857, "mean_absolute_difference_as_percent_of_the_mean_size": 0.5, "mean_absolute_difference_in_changes_between_members_as_percent_of_their_mean_size": 2.2}, "rev-vdW-DF2 against r²SCAN+rVV10": {"on_each_member's_sign": {"agree": 7, "disagree": 0}, "on_each_pair's_order": {"agree": 20, "disagree": 0, "too_close_to_tell": 1}, "mean_difference": -0.219, "mean_absolute_difference_as_percent_of_the_mean_size": 9.7, "mean_absolute_difference_in_changes_between_members_as_percent_of_their_mean_size": 14.6}, "PBE0-D3(BJ) against r²SCAN+rVV10": {"on_each_member's_sign": {"agree": 7, "disagree": 0}, "on_each_pair's_order": {"agree": 19, "disagree": 0, "too_close_to_tell": 2}, "mean_difference": 0.19, "mean_absolute_difference_as_percent_of_the_mean_size": 8.5, "mean_absolute_difference_in_changes_between_members_as_percent_of_their_mean_size": 17.4}}}, {"quantity": "a typical energy of reaction, in eV", "methods_and_checks": ["Plane-wave PAW DFT in VASP 6.6.1, at Γ, in periodic amorphous cells with no surface, which a learned potential quenched or annealed and DFT relaxed. The learned potential PET-MAD searched the bonds, and r²SCAN+rVV10 repeated a few. The other methods are single points at its structures. A molecule H–Y splits across a bond M–X, to give M–Y and X–H. It reacts, with no second one to help it, and energies have no zero-point term. A top is a path's highest saddle, and its barrier counts from the lowest minimum found before it, inside the film. A lowest value is among the few bonds that DFT repeated, and a typical one is a mean over about three near the potential's median. Energies over the free gas include the strain of making room in a cell of fixed volume, which a surface would spare, and which can outweigh the bonds' own energies in a dense film or for a large molecule. At a metal, Y usually ends among several cations, of which M is only one and needn't be the nearest, so a film's different bonds can give much the same products. In a silicate X may have no second Si, so that the reaction there cuts no bridge between two Si. These reactions missed our thin check against measurements: the lowest energies of reaction were about 1.1 eV (530%) too low, the measured ones lay between our lowest and typical ones, and one of three orders was wrong. In small molecules all four functionals put such tops about 0.2 eV (15%) under CCSD(T)'s, so their agreement doesn't bound the error. A typical value is also unsure by about 0.2 eV (11 to 27%), from the choice of bonds. In films with a metal, a harder search moved values by up to 0.4 eV (about half their size), and a large molecule's typical ones by far more."], "members": [{"member": "H₂", "note": "It's over 2 bonds. The potential found a path of this reaction's own at only 6 of 26 random bonds. A doubt at one of them: With the gas taken from the path's start, the film relaxes to a form 0.17 eV over its first, so energies over the bare film may be too high by as much, and the barrier off by as much.", "r²SCAN+rVV10": -0.82, "r²SCAN": -0.75, "rev-vdW-DF2": -0.62, "PBE0-D3(BJ)": -0.95}, {"member": "NH₃", "note": "It's over 3 bonds. The potential found a path of this reaction's own at only 15 of 26 random bonds. A doubt at one of them: With the gas taken from the path's start, the film relaxes to a form 0.18 eV over its first, so energies over the bare film may be too high by as much, and the barrier off by as much.", "r²SCAN+rVV10": 0.37, "r²SCAN": 0.61, "rev-vdW-DF2": 0.38, "PBE0-D3(BJ)": 0.34}, {"member": "H₂O", "note": "It's over 3 bonds. The potential found a path of this reaction's own at only 17 of 26 random bonds.", "r²SCAN+rVV10": 0.66, "r²SCAN": 0.85, "rev-vdW-DF2": 0.67, "PBE0-D3(BJ)": 0.74}, {"member": "CH₃OH", "note": "It's over 3 bonds.", "r²SCAN+rVV10": 0.71, "r²SCAN": 1.07, "rev-vdW-DF2": 0.7, "PBE0-D3(BJ)": 0.77}, {"member": "HF", "note": "It's over 3 bonds. The potential found a path of this reaction's own at only 7 of 26 random bonds.", "r²SCAN+rVV10": 1.13, "r²SCAN": 1.27, "rev-vdW-DF2": 1.08, "PBE0-D3(BJ)": 1.26}, {"member": "HCl", "note": "It's over 3 bonds. The potential found a path of this reaction's own at only 7 of 26 random bonds.", "r²SCAN+rVV10": 0.5, "r²SCAN": 0.75, "rev-vdW-DF2": 0.45, "PBE0-D3(BJ)": 0.47}, {"member": "HBr", "note": "It's over 3 bonds. The potential found a path of this reaction's own at only 14 of 26 random bonds.", "r²SCAN+rVV10": 0.37, "r²SCAN": 0.66, "rev-vdW-DF2": 0.26, "PBE0-D3(BJ)": 0.35}], "agreement": {"margin": 0.1, "all methods": {"on_each_member's_sign": {"agree": 7, "disagree": 0}, "on_each_pair's_order": {"agree": 16, "disagree": 0, "too_close_to_tell": 5}}, "r²SCAN against r²SCAN+rVV10": {"on_each_member's_sign": {"agree": 7, "disagree": 0}, "on_each_pair's_order": {"agree": 17, "disagree": 0, "too_close_to_tell": 4}, "mean_difference": 0.22, "mean_absolute_difference_as_percent_of_the_mean_size": 33.8, "mean_absolute_difference_in_changes_between_members_as_percent_of_their_mean_size": 18.0}, "rev-vdW-DF2 against r²SCAN+rVV10": {"on_each_member's_sign": {"agree": 7, "disagree": 0}, "on_each_pair's_order": {"agree": 18, "disagree": 0, "too_close_to_tell": 3}, "mean_difference": 0.0, "mean_absolute_difference_as_percent_of_the_mean_size": 9.6, "mean_absolute_difference_in_changes_between_members_as_percent_of_their_mean_size": 16.3}, "PBE0-D3(BJ) against r²SCAN+rVV10": {"on_each_member's_sign": {"agree": 7, "disagree": 0}, "on_each_pair's_order": {"agree": 19, "disagree": 0, "too_close_to_tell": 2}, "mean_difference": 0.00857, "mean_absolute_difference_as_percent_of_the_mean_size": 10.5, "mean_absolute_difference_in_changes_between_members_as_percent_of_their_mean_size": 16.0}}}]}